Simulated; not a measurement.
{"formula": "KZnF3", "space_group": "Pm-3m", "property": "relaxed structure and ground state", "method": {"name": "r²SCANh", "program": "dft", "in_general": "The crystal is relaxed with density functional theory in a plane-wave PAW code, using r²SCANh, a hybrid of r²SCAN with a tenth of exact exchange, with spin. DFT starts from a learned potential's guess (PET-MAD or PET-OMat) where that lies near the starting structure, and from the starting structure too where the guess goes far. A few collinear magnetic orders are tried wherever a moment survives, and the relaxation keeps the starting symmetry unless such an order lowers it. All this is at 0 K, for perfectly ordered crystals, without zero-point energy, spin–orbit coupling, a Hubbard U or long-range dispersion forces. Here r²SCAN relaxes each crystal first and searches its magnetic orders. r²SCANh then relaxes it again on a coarser k-mesh, and its energy is corrected to the usual mesh by the change that r²SCAN shows between the two. That leaves an error of about 2 meV per atom in an insulator, and up to 20 in a metal. Where both functionals give a crystal no moments and a gap of over 0.15 eV, and r²SCAN shows that the coarser mesh displaces its structure, that is corrected in the same way."}, "values": {"volume_Å3_per_atom": 13.16, "density_g_per_cm3": 4.07, "formation_energy_eV_per_atom": -2.878, "band_gap_eV": 5.86, "least_direct_gap_eV": 7.79, "magnetic_order": "none"}, "structure": {"cell": {"a": 4.037}, "sites": [["K", "1a", 0, 0, 0], ["Zn", "1b", 0.5, 0.5, 0.5], ["F", "3c", 0, 0.5, 0.5]], "relaxed_in": "r²SCANh", "starting_structure": "a measured one from the Crystallography Open Database", "before_relaxation": {"space_group": "Pm-3m", "cell": {"a": 4.05}, "sites": [["K", "1a", 0, 0, 0], ["Zn", "1b", 0.5, 0.5, 0.5], ["F", "3c", 0, 0.5, 0.5]]}}, "measured": ["Measured at an unlisted temperature: a = 4.050 Å (Wyckoff, The Structure of Crystals, second edition, 1931; COD 5910077). Cells that old were often given in kX units, and so may be 0.2% too short. The relaxed volume is 1.0% smaller."], "notes_on_the_results": {"notes": ["Relaxed KZnF₃: space group Pm-3m, 5 atoms in the primitive cell, 13.16 Å³ per atom, 4.07 g/cm³", "Neighbours: K has 12 F at 2.85 Å [KF₁₂ cuboctahedron]. Zn has 6 F at 2.02 Å [ZnF₆ octahedron]. F has 2 Zn at 2.02 Å (180° apart) and 4 K at 2.85 Å. The shortest K–Zn distance is 3.50 Å.", "Formation energy: −2.878 eV per atom, from bcc K (space group Im-3m), hcp Zn (space group P6_3/mmc) and F₂ molecules.", "Magnetism: no moments.", "r²SCAN had relaxed the crystal to 13.25 Å³ per atom.", "Band gap (r²SCANh): 5.86 eV, indirect, from R to Γ. The least direct gap is 7.79 eV, at Γ. On this structure r²SCAN's gap is 4.66 eV, and its least direct gap is 6.67 eV."]}, "run_times": {"this_calculation": ["r²SCAN single point, 4 runs (5 atoms): from 2 s (128 k-points, spin-polarised) to 2 s (54 k-points) on 4 vCPUs, summing to 8 s.", "r²SCAN relaxation (5 atoms, 128 k-points, 4 steps): 3 s on 4 vCPUs (Intel Xeon).", "r²SCANh relaxation (5 atoms, 54 k-points, 4 steps): 12 s on 16 vCPUs (Intel Xeon).", "r²SCAN single point with band energies, 2 runs (5 atoms, 128 k-points): 2 s (bands at 4 k-points) and 4 s (bands at 45 k-points) on 4 vCPUs (Intel Xeon).", "r²SCANh single point with band energies (5 atoms, 5×5×5 k-mesh, bands at 1 k-point): 4 s on 16 vCPUs (AMD EPYC).", "Together these used 5.4 vCPU-minutes."]}}